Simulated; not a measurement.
{"formula": "RbCeCl4", "space_group": "Pnma", "property": "electric field gradients and quadrupole couplings", "method": {"name": "r²SCAN+U (U = 1 eV on Ce)", "program": "dft", "known_error": "In our tests on 74 crystals, none a known magnet or with a U, 83 quadrupole couplings lay typically 10% from the measured ones, but small ones can be far off, and in four salts with nearly degenerate d orbitals Fe's Mössbauer splittings were mostly 1.6 to 3 times too large."}, "notes": ["The gradients are for atoms at rest. Vzz is the tensor's principal value of largest size. A coupling is the size of eQVzz/h, for the isotope's tabulated quadrupole moment Q (Stone, IAEA, INDC(NDS)-0833, 2021). A site's number counts its element's sites in the structure's order.", "Spin–orbit coupling is left out, which can move the gradients at and beside Ce. In our tests it moved some heavy elements' by next to nothing, and Bi's in Bi₂Se₃ by over half.", "The gradients are those of the magnetic state, whose order, uneven filling of the orbitals or slight distortion can give a site a gradient or an asymmetry that the structure's symmetry forbids. Where it makes a site's atoms differ, the largest is given. An NQR line leaves out the hyperfine field of that order, which would split it.", "The remaining notes are on the crystal's structure and ground state.", "In our tests on UO₂, CeO₂ and CeF₃, the gap in r²SCAN+U was about 1 to 3 eV too narrow (against the measured gaps in Chen and Kaltsoyannis, J. Phys. Chem. C 126, 11426, 2022; Lukens et al., Chemical Science, 2023; and Itoh et al., Journal of Luminescence, 2009).", "r²SCAN+U can choose the wrong magnetic order, or give one to a crystal that really has none."], "caution": "The crystal's structure or ground state is in some doubt; see the notes after the results.", "values": {"sites": {"Rb": {"Vzz_1e21_V_per_m2": -2.8, "asymmetry": 0.72, "isotope": "87Rb", "quadrupole_coupling_size_MHz": 9.03, "highest_NQR_line_MHz": 4.89}, "Ce": {"Vzz_1e21_V_per_m2": null}, "Cl1": {"Vzz_1e21_V_per_m2": -4.69, "asymmetry": 0.71, "Vzz_axis": "at 77° to its shortest bond (to Ce)", "isotope": "35Cl", "quadrupole_coupling_size_MHz": 9.27, "highest_NQR_line_MHz": 5.01}, "Cl2": {"Vzz_1e21_V_per_m2": 5.27, "asymmetry": 0.35, "Vzz_axis": "towards a neighbouring Ce", "isotope": "35Cl", "quadrupole_coupling_size_MHz": 10.4, "highest_NQR_line_MHz": 5.31}, "Cl3": {"Vzz_1e21_V_per_m2": -6.77, "asymmetry": 0.21, "Vzz_axis": "at 89° to its shortest bond (to Ce)", "isotope": "35Cl", "quadrupole_coupling_size_MHz": 13.4, "highest_NQR_line_MHz": 6.73}, "Cl4": {"Vzz_1e21_V_per_m2": -3.68, "asymmetry": 0.47, "Vzz_axis": "at 73° to its shortest bond (to Ce)", "isotope": "35Cl", "quadrupole_coupling_size_MHz": 7.26, "highest_NQR_line_MHz": 3.76}}}, "structure": {"cell": {"a": 7.766, "b": 4.382, "c": 19.48}, "sites": [["Rb", "4c", 0.2218, 0.25, 0.2028], ["Ce", "4c", 0.25, 0.25, 0.9405], ["Cl", "4c", 0.0068, 0.25, 0.0613], ["Cl", "4c", 0.0919, 0.25, 0.8066], ["Cl", "4c", 0.1, 0.25, 0.3652], ["Cl", "4c", 0.142, 0.25, 0.538]], "relaxed_in": "r²SCAN+U (U = 1 eV on Ce)", "starting_structure": "a calculated one from the Alexandria database"}, "ground_state": {"method": "r²SCAN+U", "program": "dft", "energy_above_hull_meV_per_atom": 15, "magnetic_order": "ferromagnetic", "kind_of_order_is_decided_in_this_method": false}, "notes_on_the_results": {"notes": ["In 10²¹ V/m², Vzz comes out as −3.37 (asymmetry 0.71) at Ce. That isn't given as a value, since the f shell may be partly filled, and this calculation can't be relied on for which of its orbitals are filled.", "By Löwdin's projections, Cl1's p orbital along the axis of Vzz holds 1.88 electrons, and the two across it 1.80 each on average; Cl2's p orbital along the axis of Vzz holds 1.81 electrons, and the two across it 1.92 each on average; Cl3's p orbital along the axis of Vzz holds 1.91 electrons, and the two across it 1.81 each on average. These counts move charge from anions to cations, so they compare only between sites with like neighbours, and to about 0.03 electron. In our tests an imbalance of under 0.2 electron followed the gradient poorly.", "The remaining notes are on the crystal's structure and ground state.", "The magnetic order is undecided, since the lowest states are too close to rank with confidence.", "The electrons with a U may settle in several states, and this is the lowest that a search found in this cell."]}, "run_times": {"this_property": ["r²SCAN+U single point with electric field gradients (24 atoms, 56 k-points, spin-polarised): 3.8 min on 16 vCPUs (Intel Xeon).", "r²SCAN+U single point (24 atoms, 56 k-points, spin-polarised): 74 s on 16 vCPUs (AMD EPYC).", "Together these used 81 vCPU-minutes."]}}